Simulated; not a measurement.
{"formula": "Ag2AlBS4", "space_group": "I-4", "property": "quasiparticle band gap", "method": {"name": "G₀W₀ from r²SCAN with the DFT code's correction for the incomplete basis, without phonons or spin–orbit coupling, but for the values that name the coupling", "program": "The DFT code, with the basis correction from", "known_error": "In our tests on 29 compounds of Ag, G₀W₀ from r²SCAN with the basis correction and the self-energy's diagonal alone missed 16 measured band gaps by 0.2 eV on average (by 7% in the median) and by 0.4 at worst, and was too wide in 4 and too narrow in 12. It lay from 0.27 eV below to 0.70 eV above the 13 measured optical gaps, which excitons can lower, and differed from them by 9% in the median. Spin–orbit coupling was included in those tests."}, "notes": ["For the gap with spin–orbit coupling, each band edge is moved as the coupling moves it in r²SCAN.", "Excitons absorb light below this gap: by some tens of meV in a covalent semiconductor, by up to several tenths of an eV in an oxide, and by 1 to 4 eV where molecular ions or separate groups, such as NO₂⁻ or VO₄³⁻, hold them.", "Coordinates of k are in the reciprocal axes of the conventional cell."], "structure": {"cell": {"a": 5.59, "c": 9.546}, "sites": [["Ag", "2a", 0, 0, 0], ["Ag", "2c", 0, 0.5, 0.25], ["Al", "2b", 0, 0, 0.5], ["B", "2d", 0, 0.5, 0.75], ["S", "8g", 0.1821, 0.2784, 0.6353]], "relaxed_in": "r²SCAN", "starting_structure": "a calculated one from the Alexandria database"}, "values": {"band_gap_eV": 3.55, "gap_type": "indirect", "valence_top_at": "near k = (0.58, 0.03, 0.01)", "conduction_bottom_at": "Γ", "least_direct_gap_eV": 3.72, "least_direct_gap_at": "Γ", "numerical_error_eV": 0.25, "quasiparticle_weight_at_valence_top": 0.78, "quasiparticle_weight_at_conduction_bottom": 0.81, "gap_between_the_same_states_in_r²SCAN_eV": 2.56, "gap_between_the_same_states_with_bare_exchange_eV": 10.0, "band_gap_with_spin_orbit_eV": 3.53, "least_direct_gap_with_spin_orbit_eV": 3.71}, "ground_state": {"method": "r²SCAN", "program": "dft", "energy_above_hull_meV_per_atom": 28, "band_gap_eV": 2.56, "magnetic_order": "none"}, "notes_on_the_results": {"notes": ["On 32 k-points, with the screening and the empty bands cut off at 100 eV, G₀W₀'s gap is an unconverged 3.20 eV between the final edge states. Extrapolating the mesh, from 16 and 32 points, changes that by +0.02 eV. The DFT code's own correction for the incomplete basis, taken from two further runs on that finer mesh, one without it and one with it and with the program's own choice of bands and screening cutoff, changes it by +0.33 eV. An edge lies between the mesh's points, where the correction is interpolated. The numerical error is about ±0.25 eV, mostly from the basis. The basis's share of that error isn't measured for this crystal, but is taken as 40% of the correction, and at least 0.25 eV.", "The compact d levels of Ag converge very slowly with the basis in GW, so where they form a band edge, the gap rests on the DFT code's correction for that basis, and may be off by a few tenths of an eV.", "Spin–orbit coupling changes r²SCAN's gap by under 0.02 eV.", "As is usual, this G₀W₀ takes only the self-energy's diagonal, and linearises the quasiparticle equation. The weights Z are from the runs without the basis correction.", "The DFT code gives the quasiparticle levels and their correction for the basis, and our own scripts extrapolate them in k-points and interpolate them onto a denser mesh of k-points."]}, "run_times": {"this_property": ["G₀W₀@r²SCAN quasiparticle energies with their ground state, 2 runs (8 atoms, 373 bands, 100 eV screening cutoff): 15 s (16 k-points) and 24 s (32 k-points) on 4 vCPUs (AMD EPYC).", "r²SCAN single point with band energies, 2 runs (8 atoms, 4×4×4 k-mesh): 3 s (bands at 2 k-points) and 11 s (bands at 4 k-points) on 4 vCPUs (Intel Xeon).", "G₀W₀@r²SCAN quasiparticle energies without the basis correction, with their ground state (8 atoms, 32 k-points, 373 bands, 100 eV screening cutoff): 79 s on 4 vCPUs (Intel Xeon).", "G₀W₀@r²SCAN quasiparticle energies with the basis correction, with their ground state (8 atoms, 32 k-points, 237 bands, 101 eV screening cutoff): 93 s on 4 vCPUs (Intel Xeon).", "r²SCAN+SOC single point with band energies (8 atoms, 4×4×4 k-mesh, with a search for the band edges over many further k-points): 6 s on 16 vCPUs (AMD EPYC).", "Together these used 17 vCPU-minutes."]}}